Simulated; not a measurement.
{"formula": "Sr2Au3ZnGa4", "space_group": "P-4m2", "property": "relaxed structure and formation energy", "method": {"name": "r²SCAN", "program": "our DFT code", "known_error": "On alloys and other crystals with few anions or none in our tests, it missed measured formation enthalpies by 0.05 eV per atom and volumes by 1.5% on average. Its competing phases and elements may have used any of our builds. Put on one zero, their energies agreed within 0.13 meV per atom in nine of ten, but about one magnetic run in fifty ended in another state."}, "notes": ["A learned potential took the relaxation's first steps, and DFT finished it. No distortion of lower symmetry was looked for, except any that an order of spins or orbitals brings, so the crystal may be unstable against one.", "The values with spin–orbit coupling rest on a further run, with no atom moved. All the others leave it out. In our tests on six compounds, our DFT code and VASP differed by 0.01 eV per atom on average in the coupling's effect on the formation energy.", "The hull is built from a list of measured and predicted phases of these elements, in the same method. Most of those were relaxed by a learned potential and then loosely by DFT, which in a few left the potential's cell as it was.", "In our tests the cohesive energies of 22 transition metals missed by 0.4 eV per atom on average, and a compound carries its elements' errors in proportion.", "The states at the Fermi level are averaged over about 0.1 eV.", "A label such as Au1 counts that element's sites, in the structure's order.", "The formation energy is relative to fcc Sr (ferromagnetic in r²SCAN, unlike the real metal; the moments lower that metal by about 8 meV per Sr atom), fcc Au, hcp Zn and α-Ga.", "Our list of phases has no other structure of this formula, so none was compared."], "structure": {"cell": {"a": 4.417, "c": 10.79}, "sites": [["Sr", "2g", 0, 0.5, 0.2487], ["Au", "1a", 0, 0, 0], ["Au", "2g", 0, 0.5, 0.6312], ["Zn", "1b", 0.5, 0.5, 0], ["Ga", "1c", 0.5, 0.5, 0.5], ["Ga", "1d", 0, 0, 0.5], ["Ga", "2g", 0, 0.5, 0.8713]], "relaxed_in": "r²SCAN", "before_relaxation": {"source": "a calculated one from the Alexandria database", "space_group": "P-4m2", "cell": {"a": 4.469, "c": 10.885}, "sites": [["Sr", "2g", 0, 0.5, 0.2491], ["Au", "1a", 0, 0, 0], ["Au", "2g", 0, 0.5, 0.6323], ["Zn", "1b", 0.5, 0.5, 0], ["Ga", "1c", 0.5, 0.5, 0.5], ["Ga", "1d", 0, 0, 0.5], ["Ga", "2g", 0, 0.5, 0.8711]]}}, "values": {"formation_energy_eV_per_atom": -0.59, "energy_above_hull_meV_per_atom": 6, "cohesive_energy_eV_per_atom": 3.26, "band_gap_eV": 0.0, "states_at_fermi_level_per_eV_per_atom": 0.41, "unenhanced_sommerfeld_coefficient_mJ_per_K2_per_mol_of_atoms": 0.96, "density_g_per_cm3": 8.76, "volume_Å3_per_atom": 21.05, "magnetic_order": "none", "formation_energy_with_spin_orbit_eV_per_atom": -0.607, "band_gap_with_spin_orbit_eV": 0.0, "states_at_fermi_level_with_spin_orbit_per_eV_per_atom": 0.4, "dimensions_of_bonding": 3, "is_polar": false, "nearest_neighbours_Å": {"Au–Ga": 2.59, "Zn–Ga": 2.61, "Sr–Ga": 3.38}, "neighbours": {"Sr": "8 Ga (4 at 3.38 and 4 at 3.50 Å), 6 Au (4 at 3.38 and 2 at 3.48 Å) and 2 Zn at 3.48 Å", "Au1": "4 Ga at 2.61 Å, 4 Zn at 3.12 Å and 4 Sr at 3.48 Å [distorted cuboctahedron]", "Au2": "5 Ga (1 at 2.59 and 4 at 2.62 Å) and 4 Sr at 3.38 Å", "Zn": "4 Ga at 2.61 Å, 4 Au at 3.12 Å and 4 Sr at 3.48 Å [distorted cuboctahedron]", "Ga1 and Ga2": "4 Au at 2.62 Å, 4 Ga at 3.12 Å and 4 Sr at 3.50 Å [distorted cuboctahedron]", "Ga3": "3 Au (1 at 2.59 and 2 at 2.61 Å), 2 Zn at 2.61 Å and 4 Sr at 3.38 Å"}, "lowest_mixture_of_other_formulas": [{"formula": "SrAuGa3", "space_group": "Cmcm", "share_of_atoms": 0.5, "formation_energy_eV_per_atom": -0.593, "structure_is_by_analogy": true}, {"formula": "SrAu2Ga2", "space_group": "P4/nmm", "share_of_atoms": 0.25, "formation_energy_eV_per_atom": -0.64, "structure_is_from": "the Materials Project"}, {"formula": "SrAu2Zn2", "space_group": "I4/mmm", "share_of_atoms": 0.25, "formation_energy_eV_per_atom": -0.558, "structure_is_from": "OQMD"}], "energy_above_that_mixture_meV_per_atom": 6}, "notes_on_the_results": {"notes": ["No lower state came from starting with parallel spins."]}, "run_times": {"relaxation_and_ground_state": ["The learned potential PET-MAD, first guess at the structure, which DFT may not use (10 atoms): 11 s on 4 vCPUs (AMD EPYC).", "Our DFT code, r²SCAN single point, 5 runs (10 atoms): from 13 s (144 k-points, light settings) to 28 s (432 k-points) on 4 vCPUs (AMD EPYC), summing to 98 s.", "Our DFT code, r²SCAN relaxation, 2 runs (10 atoms): 13 s (196 k-points, 5 steps) and 18 s (432 k-points, 4 steps) on 16 vCPUs (AMD EPYC).", "Our DFT code, r²SCAN single point with band energies (10 atoms, 256 k-points, bands at 121 k-points): 20 s on 16 vCPUs (AMD EPYC).", "Our DFT code, r²SCAN single point with density of states (10 atoms, 147 k-points, 1,176-point k-mesh for the density of states): 11 s on 16 vCPUs (AMD EPYC).", "Our DFT code, r²SCAN+SOC single point with density of states (10 atoms, 147 k-points, 1,176-point k-mesh for the density of states): 47 s on 16 vCPUs (AMD EPYC).", "Together these used 36 vCPU-minutes."]}}